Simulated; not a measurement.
{"material": "amorphous SiO₂/largely crystalline HfO₂ with an oxide layer of 75% Y and 25% P", "family": "dipole layers between amorphous silica and largely crystalline hafnia", "design": {"dopant": "P", "codopant": "Y", "share": 75}, "added_cations_1e14_per_cm2": {"P": 1.81, "Y": 5.44}, "method": "Learned potentials made this structure. NEP89 quenched the two films, and PET-MAD relaxed them, and then, with every mass set to 25 u, melted the middle of the stack at 5000 K, held it at 3200 K for 4.5 ps, cooled it to 1400 K in 9 ps and then to 100 K, and relaxed it. r²SCAN at 500 eV (PAW, Γ point, dipole correction) then relaxed it for up to 12 steps, towards 0.12 eV/Å. Atoms tagged 0 stayed where the potentials put them, and those tagged 2 moved as one body. The undoped stacks' and crystalline oxides' values were calculated beforehand in the DFT code, with the same PAW files. A threshold shift is the vacuum step of a blank, which is the same stack with a layer of HfO₂, less this stack's. In trials with P alone, no chain of bonds joined the silica to the hafnia in 3 of 16 cells. The shift of such a cell is that of two separate faces with the oxide between them, and not of a bonded gate stack.", "check_against_measurements": "This method missed its check: for six elements, differences between mean shifts were 0.32 V off, where 0.25 was allowed and predicting no change gives 0.44. That supports a large change's direction, and not its size. The other quantities are unchecked. No measured shift was compared for P. Measured with Y alone, in other stacks: −0.14 V for 0.1 nm of its oxide, and −0.22 V for 0.7 nm (Zheng et al., IEEE Transactions on Electron Devices, 2022).", "limits": "There is no silicon channel, gate metal or fixed charge, and the layer was put at the interface by hand. The potentials have no explicit long-range electrostatics. PET-MAD's energies favour large dipoles more than r²SCAN's do, so it probably exaggerates differences between layers. The slab's free faces can set its gap. The melt's height is fixed by an assumed volume for each oxide, which the added thickness mostly repeats.", "note": "This is one small glass. Its step scatters from glass to glass by 0.6 to 1.2 V, depending on the layer, so only the mean of many is a prediction. A state's shares are as the DFT code divides it among the atoms, and another division would give other shares.", "zero_of_the_shifts": "The blank only adds HfO₂ to HfO₂, which should shift nothing, yet its vacuum step lies 0.26 ± 0.05 V from that of the stack with no layer, for an unknown cause. So the zero of these shifts is unsure by about that much, and those from the blank were mostly more negative than the measured ones.", "threshold_shift_of_all_cells_V": {"mean": -0.339, "standard_error": 0.076, "cells": 128, "mean_from_the_stack_with_no_layer": -0.074}, "r2SCAN": {"vacuum_step_hafnia_less_silica_eV": -0.455, "slab_gap_eV": 3.946, "highest_filled_state_shares": {"Si": 0.0, "O": 0.93, "Hf": 0.03, "P": 0.0, "Y": 0.04}, "lowest_empty_state_shares": {"Si": 0.28, "O": 0.63, "Hf": 0.01, "P": 0.0, "Y": 0.08}, "threshold_shift_V": -1.145, "largest_force_left_eV_per_angstrom": 0.345, "dopants": {"P": {"effective_coordination_number": 3.9, "oxygen_bond_angstrom": 1.538, "share_of_its_oxygens_on_Si": 0.25, "share_of_its_oxygens_on_Hf": 0.38}, "Y": {"effective_coordination_number": 4.52, "oxygen_bond_angstrom": 2.232, "share_of_its_oxygens_on_Si": 0.38, "share_of_its_oxygens_on_Hf": 0.5}}, "Si_O_Si_bridges": 44, "oxygens_on_one_Si": 8, "O_O_bonds": 0}, "structure_from_the_learned_potentials": {"cell_angstrom": [10.5, 10.5, 29.0], "elements": "Si Si Si Si O Si O O O O O O O O Si O Si O O O O Si Si O Si O Si Si O Si O Si O O Si O O Si Si O Si O O O Si O Si O O O O O O O O Si O O O Si O O O O O O Si O O O Si O O O O Hf Hf Hf O O Hf O Hf O Hf O O Hf O O Hf Hf O O Hf Hf O O Hf Hf O O O O Hf O O Hf O Hf O O Hf O O O O O O O Hf O O O O Hf Hf O O O O O Hf Hf O O O O O O O O Hf Hf O O P O Y O O O O Y O O Y P O Y Y O O O O Y", "tags": "1011010101001010100110011001000000101001000111001101111100101101010111101222222221111221111221211111112211122121212122121112112122111222121222221111111111111111111111", "positions_angstrom": [[5.889, 9.609, 11.403], [0.029, 0.477, 6.073], [4.661, 2.875, 12.25], [1.388, 0.944, 9.707], [0.359, 4.674, 5.433], [9.439, 2.669, 11.01], [9.82, 3.483, 7.456], [8.58, 1.685, 11.978], [0.684, 6.24, 7.643], [6.561, 0.249, 12.266], [0.181, 1.954, 5.421], [3.672, 9.9, 7.725], [9.832, 7.556, 10.056], [10.15, 7.222, 5.444], [4.382, 4.067, 9.336], [7.643, 7.976, 5.522], [10.23, 6.234, 9.004], [6.54, 6.491, 7.32], [8.519, 3.264, 5.153], [5.213, 10.125, 10.008], [6.206, 2.769, 12.716], [5.299, 6.483, 8.332], [2.772, 0.63, 7.123], [4.046, 4.128, 13.126], [8.737, 8.711, 10.898], [7.267, 3.893, 7.375], [9.726, 9.904, 8.594], [1.892, 5.013, 10.745], [4.418, 3.445, 7.824], [9.18, 8.419, 5.949], [9.658, 9.838, 5.273], [4.358, 3.107, 6.254], [4.987, 6.878, 5.242], [2.139, 1.494, 8.351], [0.986, 3.288, 12.848], [1.559, 10.446, 6.281], [4.43, 9.417, 12.273], [0.732, 6.16, 6.013], [6.57, 6.749, 5.732], [5.269, 7.972, 8.887], [3.713, 6.039, 5.904], [9.44, 8.628, 7.568], [3.912, 6.239, 7.508], [4.643, 3.092, 10.631], [4.199, 9.162, 9.1], [1.957, 3.584, 11.567], [8.556, 4.02, 8.33], [9.779, 0.637, 7.517], [3.862, 1.514, 12.724], [1.667, 4.252, 13.999], [2.232, 6.563, 5.512], [0.182, 1.854, 10.293], [5.478, 5.281, 9.403], [7.133, 8.488, 11.243], [8.535, 3.266, 9.792], [7.248, 1.538, 12.927], [7.074, 5.351, 5.082], [8.817, 5.601, 8.653], [10.045, 3.68, 12.162], [9.993, 3.36, 5.844], [2.031, 6.326, 11.647], [2.45, 0.523, 10.857], [3.708, 4.437, 5.556], [0.675, 9.972, 9.365], [3.584, 1.677, 6.165], [0.465, 5.19, 9.981], [7.146, 3.866, 5.75], [2.95, 4.754, 9.563], [2.962, 8.559, 9.897], [8.623, 9.889, 9.754], [3.226, 0.098, 12.241], [5.812, 2.971, 5.52], [0.865, 0.075, 15.971], [0.732, 6.682, 23.865], [7.736, 6.682, 23.858], [4.235, 0.063, 22.388], [5.985, 2.728, 23.488], [7.735, 0.065, 22.389], [5.985, 4.198, 22.096], [9.487, 6.727, 21.903], [9.484, 2.727, 23.495], [2.529, 5.591, 18.307], [0.761, 4.435, 18.411], [7.585, 2.77, 19.782], [0.68, 9.74, 18.027], [5.986, 6.726, 21.902], [9.486, 4.199, 22.104], [6.087, 6.726, 19.737], [7.56, 5.105, 16.327], [2.536, 0.446, 18.065], [6.449, 0.835, 16.234], [7.736, 5.313, 22.385], [7.731, 3.875, 23.916], [0.699, 5.82, 20.167], [0.735, 5.315, 22.391], [7.592, 4.132, 17.957], [9.52, 3.396, 18.199], [7.882, 5.503, 20.085], [2.686, 6.83, 19.838], [2.406, 1.717, 19.742], [7.628, 9.747, 16.56], [4.132, 0.32, 20.278], [2.482, 1.479, 21.906], [2.484, 9.451, 22.104], [9.475, 1.853, 19.717], [0.774, 0.393, 20.116], [4.566, 0.701, 15.694], [0.733, 0.065, 22.391], [5.987, 1.476, 21.905], [7.822, 9.486, 18.655], [2.481, 6.73, 21.907], [5.925, 7.802, 14.555], [4.235, 5.314, 22.387], [2.123, 2.96, 17.805], [4.237, 6.68, 23.861], [6.433, 2.519, 17.388], [9.484, 9.45, 22.099], [4.236, 3.873, 23.914], [2.095, 8.628, 19.102], [5.986, 9.448, 22.098], [5.953, 1.596, 19.751], [7.718, 0.304, 20.246], [9.466, 7.104, 15.555], [0.734, 1.433, 23.866], [9.469, 0.526, 18.22], [9.307, 6.935, 19.88], [2.485, 2.727, 23.491], [4.274, 2.72, 19.446], [7.733, 9.124, 23.916], [0.732, 9.125, 23.916], [9.688, 8.62, 18.847], [7.666, 8.082, 20.27], [4.008, 9.474, 18.495], [2.484, 7.978, 23.492], [4.236, 9.122, 23.915], [0.735, 3.876, 23.918], [7.59, 1.267, 14.474], [7.735, 1.433, 23.865], [5.908, 5.199, 18.41], [4.234, 1.431, 23.86], [2.485, 4.2, 22.102], [9.484, 1.478, 21.909], [5.985, 7.976, 23.488], [9.484, 7.977, 23.489], [3.538, 3.7, 15.556], [2.082, 9.752, 13.084], [10.471, 6.665, 16.612], [4.248, 5.574, 20.343], [3.998, 8.212, 14.728], [0.737, 5.364, 16.377], [4.461, 7.981, 19.724], [6.717, 7.781, 18.063], [5.874, 0.09, 18.31], [1.378, 8.29, 11.205], [9.75, 9.074, 12.11], [0.832, 7.908, 16.899], [7.301, 7.247, 16.023], [3.165, 4.588, 14.361], [3.925, 8.633, 16.768], [2.583, 1.528, 16.11], [4.11, 4.212, 17.868], [9.727, 6.17, 17.975], [0.787, 2.996, 19.988], [3.346, 6.05, 14.591], [0.916, 1.825, 13.524], [0.008, 10.457, 14.05]]}, "structure_after_r2SCAN": {"cell_angstrom": [10.5, 10.5, 29.0], "elements": "Si Si Si Si O Si O O O O O O O O Si O Si O O O O Si Si O Si O Si Si O Si O Si O O Si O O Si Si O Si O O O Si O Si O O O O O O O O Si O O O Si O O O O O O Si O O O Si O O O O Hf Hf Hf O O Hf O Hf O Hf O O Hf O O Hf Hf O O Hf Hf O O Hf Hf O O O O Hf O O Hf O Hf O O Hf O O O O O O O Hf O O O O Hf Hf O O O O O Hf Hf O O O O O O O O Hf Hf O O P O Y O O O O Y O O Y P O Y Y O O O O Y", "tags": "1011010101001010100110011001000000101001000111001101111100101101010111101222222221111221111221211111112211122121212122121112112122111222121222221111111111111111111111", "positions_angstrom": [[6.013, 9.535, 11.277], [0.029, 0.477, 6.073], [4.751, 2.754, 12.029], [1.413, 0.928, 9.69], [0.359, 4.674, 5.433], [9.526, 2.687, 10.906], [9.82, 3.483, 7.456], [8.65, 1.569, 11.638], [0.684, 6.24, 7.643], [6.733, 0.119, 12.192], [0.181, 1.954, 5.421], [3.672, 9.9, 7.725], [9.862, 7.534, 10.03], [10.15, 7.222, 5.444], [4.391, 4.063, 9.31], [7.643, 7.976, 5.522], [10.24, 6.211, 9.006], [6.54, 6.491, 7.32], [8.519, 3.264, 5.153], [5.294, 10.14, 9.926], [6.3, 2.678, 12.467], [5.299, 6.483, 8.332], [2.772, 0.63, 7.123], [4.167, 4.114, 12.727], [8.766, 8.647, 10.853], [7.267, 3.893, 7.375], [9.726, 9.904, 8.594], [1.887, 4.972, 10.752], [4.418, 3.445, 7.824], [9.18, 8.419, 5.949], [9.658, 9.838, 5.273], [4.358, 3.107, 6.254], [4.987, 6.878, 5.242], [2.139, 1.494, 8.351], [1.014, 3.061, 12.787], [1.559, 10.446, 6.281], [4.606, 9.354, 12.14], [0.732, 6.16, 6.013], [6.57, 6.749, 5.732], [5.239, 7.963, 8.89], [3.713, 6.039, 5.904], [9.44, 8.628, 7.568], [3.912, 6.239, 7.508], [4.692, 2.926, 10.427], [4.198, 9.178, 9.109], [1.938, 3.52, 11.51], [8.556, 4.02, 8.33], [9.779, 0.637, 7.517], [3.947, 1.437, 12.601], [1.985, 3.742, 13.986], [2.232, 6.563, 5.512], [0.248, 1.922, 10.157], [5.483, 5.278, 9.396], [7.166, 8.359, 11.1], [8.542, 3.307, 9.777], [7.392, 1.51, 12.62], [7.074, 5.351, 5.082], [8.817, 5.601, 8.653], [10.074, 3.595, 12.158], [9.993, 3.36, 5.844], [2.024, 6.292, 11.644], [2.498, 0.552, 10.81], [3.708, 4.437, 5.556], [0.673, 9.968, 9.366], [3.584, 1.677, 6.165], [0.468, 5.147, 9.963], [7.146, 3.866, 5.75], [2.977, 4.753, 9.593], [2.976, 8.617, 9.958], [8.626, 9.859, 9.741], [3.344, -0.015, 12.096], [5.812, 2.971, 5.52], [0.987, 0.012, 15.578], [1.055, 6.635, 23.117], [8.058, 6.635, 23.11], [4.558, 0.016, 21.639], [6.307, 2.681, 22.74], [8.057, 0.018, 21.641], [6.307, 4.151, 21.347], [9.81, 6.68, 21.154], [9.806, 2.68, 22.746], [2.819, 5.562, 17.542], [1.078, 4.391, 17.675], [7.904, 2.754, 19.061], [1.005, 9.714, 17.468], [6.308, 6.679, 21.154], [9.808, 4.152, 21.355], [6.422, 6.733, 18.966], [7.968, 4.771, 15.416], [2.864, 0.419, 17.378], [6.598, 0.824, 15.693], [8.058, 5.266, 21.636], [8.053, 3.828, 23.167], [0.998, 5.782, 19.387], [1.058, 5.268, 21.642], [7.934, 4.073, 17.181], [9.841, 3.346, 17.462], [8.148, 5.474, 19.394], [3.007, 6.776, 19.088], [2.717, 1.702, 19.024], [8.127, 9.842, 15.723], [4.49, 0.263, 19.537], [2.804, 1.432, 21.157], [2.806, 9.404, 21.356], [9.773, 1.849, 19.019], [1.089, 0.35, 19.389], [4.775, 0.696, 15.134], [1.055, 0.018, 21.642], [6.309, 1.428, 21.156], [8.177, 9.457, 17.939], [2.804, 6.683, 21.158], [6.076, 7.509, 13.927], [4.557, 5.267, 21.638], [2.417, 2.924, 17.137], [4.559, 6.633, 23.112], [6.613, 2.508, 16.804], [9.806, 9.403, 21.35], [4.558, 3.826, 23.165], [2.456, 8.586, 18.426], [6.308, 9.401, 21.35], [6.284, 1.561, 19.05], [8.009, 0.269, 19.524], [9.664, 7.18, 14.881], [1.057, 1.386, 23.117], [9.712, 0.506, 17.558], [9.596, 6.883, 19.163], [2.807, 2.68, 22.742], [4.577, 2.682, 18.874], [8.056, 9.077, 23.167], [1.054, 9.078, 23.168], [10.02, 8.6, 18.246], [7.958, 8.058, 19.526], [4.314, 9.443, 17.806], [2.806, 7.931, 22.744], [4.558, 9.075, 23.166], [1.057, 3.828, 23.17], [7.932, 1.374, 14.128], [8.057, 1.386, 23.116], [6.325, 5.318, 17.475], [4.556, 1.384, 23.111], [2.807, 4.153, 21.353], [9.807, 1.432, 21.16], [6.308, 7.929, 22.74], [9.806, 7.93, 22.74], [4.108, 3.596, 15.15], [2.338, 9.544, 12.943], [10.638, 6.667, 15.943], [4.598, 5.489, 19.516], [4.128, 7.992, 14.129], [0.857, 5.346, 15.697], [4.783, 7.93, 19.011], [7.057, 7.833, 17.283], [6.24, 0.019, 17.594], [1.365, 8.291, 11.31], [9.7, 9.034, 12.108], [1.062, 7.823, 16.304], [7.463, 6.879, 15.326], [3.423, 4.423, 14.076], [4.258, 8.56, 16.114], [2.691, 1.474, 15.376], [4.48, 4.196, 17.362], [9.783, 6.166, 17.232], [1.086, 2.966, 19.287], [3.39, 5.889, 14.289], [0.834, 1.593, 13.385], [-0.678, 10.385, 14.282]]}, "run_times": ["melt and quench of 2 cells with the learned potential PET-MAD, 64 runs (166 atoms): 2,109 to 5,119 s each on 4 vCPUs (AMD EPYC, Intel Xeon).", "r²SCAN relaxation, 128 runs (166 atoms): 110 to 1,414 s each on 16 vCPUs (AMD EPYC, Intel Xeon).", "HSE06 single point, 4 runs (166 atoms): 738 to 1,141 s each on 16 vCPUs (Intel Xeon)."]}